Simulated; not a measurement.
{"formula": "Cs2SbCl6", "space_group": "I4_1/amd", "property": "Mössbauer parameters", "of": {"nucleus": "121Sb"}, "method": {"name": "r²SCAN+rVV10", "program": "dft", "known_error": "In our tests its isomer shifts missed 16 measured ones by 0.5 mm/s on average, and its quadrupole couplings missed 83 measured ones of various elements, three of them Sb's, by 10% in the median."}, "notes": ["The parameters are for atoms at rest. Velocities are for the γ ray of 37.13 keV. The coupling is eQVzz, for the ground level's tabulated quadrupole moment Q of −543 mb (Stone, IAEA, INDC(NDS)-0833, 2021). A site's number counts its element's sites in the structure's order.", "The isomer shift is against InSb, from the density at the nucleus by a straight line that is fitted to the measured shifts of 16 sites. In our tests that line put InSb itself at +0.47 mm/s, and not at zero. How well it ranks similar crystals hasn't been tested.", "Spin–orbit coupling is left out, which can move the gradients at and beside Sb. In our tests it moved some heavy elements' by next to nothing, and Bi's in Bi₂Se₃ by over half."], "caution": "The crystal's structure or ground state is in some doubt; see the notes after the results.", "structure": {"origin_choice": 2, "cell": {"a": 10.29, "c": 20.729}, "sites": [["Cs", "16f", 0.2354, 0, 0], ["Sb", "4a", 0, 0.75, 0.125], ["Sb", "4b", 0, 0.25, 0.375], ["Cl", "8e", 0, 0.25, 0.2575], ["Cl", "8e", 0, 0.25, 0.7489], ["Cl", "16h", 0, -0.0044, 0.8716], ["Cl", "16h", 0, 0.0136, 0.3759]], "relaxed_in": "r²SCAN+rVV10", "starting_structure": "a calculated one from the Materials Project"}, "values": {"sites": {"Sb1": {"isomer_shift_mm_per_s": -9.01, "quadrupole_coupling_mm_per_s": 0.16, "Vzz_1e21_V_per_m2": -0.36, "asymmetry": 0, "Vzz_axis": "along c (towards a neighbouring Cl)"}, "Sb2": {"isomer_shift_mm_per_s": 1.67, "quadrupole_coupling_mm_per_s": -0.13, "Vzz_1e21_V_per_m2": 0.3, "asymmetry": 0, "Vzz_axis": "along c (towards a neighbouring Cl)"}}, "mean_isomer_shift_mm_per_s": -3.67}, "ground_state": {"method": "r²SCAN+rVV10", "program": "dft", "energy_above_hull_meV_per_atom": 0, "magnetic_order": "none"}, "notes_on_the_results": {"notes": ["By Löwdin's projections, Sb1's valence shell holds 1.87 s and 1.97 p electrons, of which the p orbital along the axis of Vzz holds 0.66 electrons, and the two across it 0.66 each on average; Sb2's valence shell holds 1.40 s and 2.15 p electrons, of which the p orbital along the axis of Vzz holds 0.72 electrons, and the two across it 0.72 each on average. These counts move charge from anions to cations, so they compare only between sites with like neighbours, and to about 0.03 electron. In our tests an imbalance of under 0.2 electron followed the gradient poorly. In a few test crystals an s electron was worth about −19 mm/s of shift, and a p electron +1.", "The remaining notes are on the crystal's structure and ground state.", "The ground state's Fermi level lies about 0.9 eV above a gap of about 0.9 eV, with 4 electrons between them for every 36 atoms, and about 0.3 eV below a gap of about 3.0 eV, with 4 holes between them for every 36 atoms.", "By the formula's charges, its Sb has a partly filled s shell, so in the real crystal those ions may split into two valences and open a gap. In our tests BaBiO₃, SrBiO₃ and BiO₂ were metals with one Bi site, but had gaps in lower forms with two."]}, "run_times": {"this_property": ["r²SCAN+rVV10 single point with electric field gradients, 2 runs (36 atoms): 30 s (75 k-points) and 32 s (5×5×5 k-mesh) on 16 vCPUs (AMD EPYC).", "r²SCAN+rVV10 single point (36 atoms, 5×5×5 k-mesh): 58 s on 16 vCPUs (AMD EPYC).", "Together these used 32 vCPU-minutes."]}}